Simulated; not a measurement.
{"formula": "Rb2CaCuF6", "space_group": "P4/mmm", "property": "magnetic ordering temperature, exchange couplings and magnons", "method": {"name": "r²SCAN+U (U = 3 eV on Cu) fit to collinear orders' energies, with a classical Monte Carlo", "program": "The DFT code and UppASD 6.0.2", "known_error": "Our tests had too few crystals with such spins to give its error."}, "notes": ["These values belong to the calculated collinear order, which may well not be the real one, and another order would have others.", "The couplings are from the energies of collinear orders, with the relaxed crystal held. 16 runs were made, in cells of up to 40 atoms. The k-meshes have 16 to 45 points.", "The Curie–Weiss temperature is much rougher than an ordering temperature, and can have the wrong sign where couplings compete.", "With the same couplings, quantum spins S would have mean-field and Curie–Weiss temperatures (S + 1)/S times as large as these classical ones.", "With a U the couplings and magnons may still be too strong. Classical spins order too low, which can hide that in the temperature.", "The remaining notes are on the crystal's structure and ground state.", "In our tests on five chlorides and bromides, the gap in r²SCAN with a U was up to 1.5 eV too narrow. We have tested no fluoride, whose gap may be several eV too narrow.", "r²SCAN+U can choose the wrong magnetic order, or give one to a crystal that really has none."], "caution": "Some of these results are doubtful; see the notes after them.", "values": {"neel_temperature_K": null}, "structure": {"cell": {"a": 5.903, "c": 4.46}, "sites": [["Rb", "2e", 0, 0.5, 0.5], ["Ca", "1a", 0, 0, 0], ["Cu", "1c", 0.5, 0.5, 0], ["F", "1b", 0, 0, 0.5], ["F", "1d", 0.5, 0.5, 0.5], ["F", "4j", 0.2661, 0.2661, 0]], "relaxed_in": "r²SCAN+U (U = 3 eV on Cu)", "starting_structure": "a calculated one, made by putting other elements into a structure from the Materials Project or the Crystallography Open Database and relaxing it with the learned potential PET-OMat"}, "ground_state": {"method": "r²SCAN+U", "program": "dft", "energy_above_hull_meV_per_atom": 21, "magnetic_order": "antiferromagnetic", "kind_of_order_is_decided_in_this_method": false}, "notes_on_the_results": {"notes": ["Without a U, this fit gave KCuF₃ five times its measured temperature, so with spins on Cu none of the figures below is given as a value.", "They are fitted to E = −Σ J e·e over pairs of unit vectors, so a positive J favours parallel spins. There are 5 couplings, out to 8.9 Å, which take in those of longer bonds. Of the couplings, 2 are too small to tell from none, and taken as none. The fit misses the energies by 0.00 meV per spin, where those energies span 0.41 meV per spin. The spins are Cu 1.0 μB, by the orders' net moments.", "The chief couplings in meV, each with the first atom's number of such neighbours and how their spins lie: Cu–Cu −0.04 (2 at 4.46 Å, opposed), 0.00 (4 at 5.90 Å, half opposed), −0.08 (4 at 8.35 Å, opposed).", "All of one atom's couplings add up to: Cu +0.41 meV. In such a sum each counts as positive where it favours this order. In the model, parallel spins lie 0.41 meV per spin above this order, with the structure held.", "In the model this order is stable against every small turn, so no spiral, canting or other order lies lower.", "In a classical Monte Carlo (UppASD) it orders at 1.1 K, against 1.6 K in mean field. The order's stiffness depends on distant couplings, which stand in for all longer ones, so the Monte Carlo's figure is rough. The Curie–Weiss temperature is −1.6 K for these classical spins.", "Magnons, by UppASD's linear spin-wave theory without anisotropy: their band is 0.82 meV wide, and long waves travel at 0.65 km/s in the fastest direction and 0.25 in the slowest. But the long waves depend too much on distant couplings for that to be given as a value.", "The remaining notes are on the crystal's structure and ground state.", "The magnetic order is undecided, since the lowest states are too close to rank with confidence.", "The gap depends on the order: in r²SCAN+U and on the same k-points, another state, with a net moment of 1.0 μB per formula unit, has a gap that is 0.32 eV narrower."]}, "run_times": {"this_property": ["r²SCAN+U single point, 14 runs (spin-polarised): from 20 s (20 atoms, 36 k-points) to 85 s (40 atoms, 16 k-points) on 4 vCPUs (Intel Xeon), summing to 10 min.", "r²SCAN+U single point, 2 runs (40 atoms, 16 k-points, spin-polarised): 22 to 27 s each on 16 vCPUs (Intel Xeon).", "UppASD, classical Heisenberg Monte Carlo temperature scan with the model's ground state and spin waves (2 spins and 10 couplings per cell, supercells of some thousands of spins): 27 s on 16 vCPUs (AMD EPYC).", "Together these used 62 vCPU-minutes."]}}